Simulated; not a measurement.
{"formula": "Y5Rh2In4", "space_group": "Pbam", "property": "plasma frequency and Fermi velocity", "method": {"name": "r²SCAN", "program": "The DFT code and BoltzTraP2 26.3.1", "known_error": "In our tests on 28 metals, its plasma frequencies missed the measured ones by 13% in the median and were mostly too high, most of all in the magnets Fe and FeSn, at 1.7 and 2.6 times the measured."}, "notes": ["BoltzTraP2 interpolated the bands from 3372 irreducible k-points. The sums over the Fermi surface are at 300 K, without spin–orbit coupling. The plasma frequency is Drude's, unscreened. All electrons are taken to have one mean free path λ, which isn't calculated. Correlations that make electrons heavier are left out."], "structure": {"cell": {"a": 8.023, "b": 18.176, "c": 3.626}, "sites": [["Y", "2a", 0, 0, 0], ["Y", "4g", 0.1157, 0.4124, 0], ["Y", "4g", 0.245, 0.2211, 0], ["Rh", "4h", 0.0196, 0.3052, 0.5], ["In", "4h", 0.0713, 0.8494, 0.5], ["In", "4h", 0.2082, 0.5691, 0.5]], "relaxed_in": "r²SCAN", "starting_structure": "a calculated one from the Materials Cloud three-dimensional crystals database, as copied in the data set Massive Atomic Diversity"}, "values": {"plasma_frequency_eV": 2.82, "rms_fermi_velocity_1e5_m_per_s": 3.61, "resistivity_times_mean_free_path_1e-16_ohm_m2": 25.1, "lowest_plasma_frequency_eV": 1.91, "highest_plasma_frequency_eV": 3.98, "resistivity_times_mean_free_path_along_best_axis_1e-16_ohm_m2": 15.0, "resistivity_times_mean_free_path_along_worst_axis_1e-16_ohm_m2": 40.3}, "ground_state": {"method": "r²SCAN", "program": "dft", "energy_above_hull_meV_per_atom": 0, "magnetic_order": "none"}, "notes_on_the_results": {"notes": ["The plasma frequency is 3.98 eV along c, 2.07 along a and 1.91 along b, with a root mean square of 2.82.", "The resistivity times λ is 15.0 × 10⁻¹⁶ Ω m² along c, 36.1 along a and 40.3 along b, with a harmonic mean of 25.1."]}, "run_times": {"this_property": ["r²SCAN single point with band energies, 15 runs (22 atoms, 96 k-points): from 27 s (bands at 40 k-points) to 2.2 min (bands at 843 k-points) on 16 vCPUs (AMD EPYC), summing to 19 min.", "BoltzTraP2, band interpolation and Boltzmann transport, 5 runs (22 atoms, 13 bands): from 3 s (40 irreducible k-points) to 11 s (1,260 irreducible k-points) on 4 vCPUs (AMD EPYC), summing to 25 s.", "BoltzTraP2, band interpolation and Boltzmann transport (22 atoms, 13 bands, 3,372 irreducible k-points): 37 s on 32 vCPUs (AMD EPYC).", "Together these used 5.3 vCPU-hours."]}}